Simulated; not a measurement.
{"formula": "InGaBi", "space_group": "P2_1/m", "property": "orbital make-up of the electronic states", "method": {"name": "r²SCAN+rVV10, with Löwdin's projections of the states", "program": "our DFT code", "known_error": "In our tests on 61 crystals, our DFT code and VASP agreed within 0.05 eV on a centre and 1 point on a share nine times in ten, but another choice of orbitals often changes a share by 10 to 60% of itself, and typically moves a centre by 0.1 eV, or by 0.3 for an early metal's d and 0.7 for a metal's p."}, "notes": ["Our DFT code projects the states on free atoms' orbitals, made orthogonal by Löwdin's method, and our own script averages over energy, so counts and shares are approximate.", "A shell's centre is the mean energy of the middle 80% of its filled states, over all its element's atoms, and its marks are the means around their 10% and 90% points. Its count includes its share of the bonds, so a formally empty shell has one too.", "Energies are from the Fermi level, and states are counted down to −17 eV. A shell may have gaps between its marks, so its centre is a mean and needn't be a level. Weight in a distant band can pull a mark far out, and the centre too.", "Densities of states are of both spins, and are converged to about 5%, except beside narrow peaks and in dips. Those at the Fermi level are averaged over about 0.1 eV, so beside a steep edge they take in its tail.", "The rest of the states lies in shells that aren't named, such as most elements' outer s, or in no orbital, as between the atoms.", "These states are calculated without spin–orbit coupling, which would split Bi 6p and In 5p."], "values": {"filled_shells": {"In 5s": {"electrons_per_atom": 1.3, "centre_eV": -4.86, "lower_mark_eV": -8.1, "upper_mark_eV": -1.3}, "In 5p": {"electrons_per_atom": 1.7, "centre_eV": null, "lower_mark_eV": null, "upper_mark_eV": -0.6}, "Ga 4s": {"electrons_per_atom": 1.3, "centre_eV": -5.67, "lower_mark_eV": -9.2, "upper_mark_eV": -1.6}, "Ga 4p": {"electrons_per_atom": 1.9, "centre_eV": null, "lower_mark_eV": null, "upper_mark_eV": -0.6}, "Bi 6s": {"electrons_per_atom": 1.7, "centre_eV": -10.72, "lower_mark_eV": -12.5, "upper_mark_eV": -4.7}, "Bi 6p": {"electrons_per_atom": 3.0, "centre_eV": -2.87, "lower_mark_eV": -6.9, "upper_mark_eV": -0.6}}, "states_at_the_fermi_level_per_eV_per_atom": 0.42, "mean_states_per_eV_per_atom_in_ranges_from_the_fermi_level": {"−1.5 to 0 eV": 0.48, "−0.3 to 0 eV": 0.42, "0 to 0.3 eV": 0.41, "0 to 1.5 eV": 0.44}, "shares_at_the_fermi_level_percent": {"Bi 6p": 31, "Ga 4p": 25, "In 5p": 24, "In 5s": 8, "Ga 4s": 7, "Bi 6s": 3, "the rest": 2}, "states_at_the_fermi_level_per_eV_per_atom_of_its_element": {"In 5s": 0.097, "In 5p": 0.3, "Ga 4s": 0.087, "Ga 4p": 0.31, "Bi 6s": 0.041, "Bi 6p": 0.39}}, "structure": {"cell": {"a": 6.023, "b": 3.277, "c": 8.013, "beta": 103.59}, "sites": [["In", "2e", 0.149, 0.25, 0.3937], ["Ga", "2e", 0.8547, 0.25, 0.0609], ["Bi", "2e", 0.4743, 0.25, 0.7639]], "relaxed_in": "r²SCAN+rVV10", "starting_structure": "a calculated one from the Alexandria database"}, "ground_state": {"method": "r²SCAN+rVV10", "program": "our DFT code", "energy_above_hull_meV_per_atom": 97, "magnetic_order": "none"}, "notes_on_the_results": {"notes": ["Part of In 5p lies far down, among the s bands, which pull its lower mark down to −10.1 eV, and can pull its centre too, which comes out at −3.62 eV, so neither is given as a value.", "Part of Ga 4p lies far down, among the s bands, which pull its lower mark down to −10.1 eV, and can pull its centre too, which comes out at −3.68 eV, so neither is given as a value.", "Within 1.5 eV of the Fermi level the density of states, per eV and atom and averaged over about 0.1 eV, is highest (0.54) at −1.00 eV. Within 1.5 eV of the Fermi level it is lowest (0.40) at +0.15 eV.", "The remaining notes are on the crystal's structure and ground state.", "The crystal's relaxation began in space group P-1 with 6 atoms in the primitive cell, and ended within 0.03 Å of the higher symmetry of space group P2_1/m."]}, "run_times": {"this_property": ["Our DFT code, r²SCAN+rVV10 single point with density of states (6 atoms, 330 k-points, 1,980-point k-mesh for the density of states): 36 s on 16 vCPUs (Intel Xeon)."]}}